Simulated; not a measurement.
{"formula": "PdAu6In", "space_group": "P-6m2", "property": "relaxed structure and formation energy", "method": {"name": "r²SCAN", "program": "dft", "known_error": "On alloys and other crystals with few anions or none in our tests, it missed measured formation enthalpies by 0.05 eV per atom and volumes by 1.5% on average. Its competing phases and elements may have used any of our builds. Put on one zero, their energies agreed within 0.13 meV per atom in nine of ten, but about one magnetic run in fifty ended in another state."}, "notes": ["A learned potential took the relaxation's first steps, and DFT finished it. No distortion of lower symmetry was looked for, except any that an order of spins or orbitals brings, so the crystal may be unstable against one.", "The values with spin–orbit coupling rest on a further run, with no atom moved. All the others leave it out.", "The hull is built from a list of measured and predicted phases of these elements, in the same method. Most of those were relaxed by a learned potential and then loosely by DFT, which in a few left the potential's cell as it was.", "In our tests the cohesive energies of 22 transition metals missed by 0.4 eV per atom on average, and a compound carries its elements' errors in proportion.", "The states at the Fermi level are averaged over about 0.1 eV.", "A label such as Au1 counts that element's sites, in the structure's order.", "The formation energy is relative to fcc Pd (ferromagnetic in r²SCAN, unlike the real metal; the moments lower that metal by about 10 meV per Pd atom), fcc Au and tetragonal In."], "structure": {"cell": {"a": 5.805, "c": 4.811}, "sites": [["Pd", "1a", 0, 0, 0], ["Au", "3j", 0.5009, 0.4991, 0], ["Au", "3k", 0.8353, 0.1647, 0.5], ["In", "1d", "1/3", "2/3", 0.5]], "relaxed_in": "r²SCAN", "before_relaxation": {"source": "a calculated one from the Alexandria database", "space_group": "P-6m2", "cell": {"a": 5.91, "c": 4.782}, "sites": [["Pd", "1a", 0, 0, 0], ["Au", "3j", 0.5014, 0.4986, 0], ["Au", "3k", 0.8355, 0.1645, 0.5], ["In", "1d", "1/3", "2/3", 0.5]]}}, "values": {"formation_energy_eV_per_atom": -0.116, "energy_above_hull_meV_per_atom": 40, "cohesive_energy_eV_per_atom": 3.5, "band_gap_eV": 0.0, "states_at_fermi_level_per_eV_per_atom": 0.31, "unenhanced_sommerfeld_coefficient_mJ_per_K2_per_mol_of_atoms": 0.73, "density_g_per_cm3": 16.6, "volume_Å3_per_atom": 17.55, "magnetic_order": "none", "formation_energy_with_spin_orbit_eV_per_atom": -0.118, "band_gap_with_spin_orbit_eV": 0.0, "states_at_fermi_level_with_spin_orbit_per_eV_per_atom": 0.32, "dimensions_of_bonding": 3, "is_polar": false, "nearest_neighbours_Å": {"Au–Au": 2.87, "Au–In": 2.9, "Pd–Au": 2.9}, "neighbours": {"Pd": "12 Au (6 at 2.90 and 6 at 2.92 Å) [anticuboctahedron]", "Au1": "8 Au (2 at 2.89, 2 at 2.92 and 4 at 2.93 Å), 2 Pd at 2.90 Å and 2 In at 2.94 Å [anticuboctahedron]", "Au2": "8 Au (2 at 2.87, 4 at 2.93 and 2 at 2.94 Å), 2 In at 2.90 Å and 2 Pd at 2.92 Å [anticuboctahedron]", "In": "12 Au (6 at 2.90 and 6 at 2.94 Å) [anticuboctahedron]"}, "lowest_mixture_of_other_formulas": [{"formula": "PdAu3In", "space_group": "Cmcm", "share_of_atoms": 0.625, "formation_energy_eV_per_atom": -0.251, "structure_is_from": "Alexandria"}, {"formula": "Au", "share_of_atoms": 0.375}], "energy_above_that_mixture_meV_per_atom": 40}, "notes_on_the_results": {"notes": ["Another structure of this formula, one from Alexandria in space group Amm2, lies 19 meV per atom below the crystal. That structure has a formation energy of −0.135 eV per atom and 17.5 Å³ per atom, and is listed with 8 atoms in its primitive cell. On its own mesh of k-points, that structure's gap is zero in r²SCAN.", "No lower state came from starting with parallel or opposed spins."]}, "run_times": {"relaxation_and_ground_state": ["The learned potential PET-MAD, first guess at the structure, which DFT may not use (8 atoms): 14 s on 4 vCPUs (AMD EPYC).", "r²SCAN single point, 7 runs: from 13 s (8 atoms, 80 k-points, spin-polarised) to 57 s (16 atoms, 144 k-points, spin-polarised, light settings) on 4 vCPUs (Intel Xeon), summing to 2.8 min.", "r²SCAN single point, 2 runs (16 atoms, 144 k-points, spin-polarised, light settings): 13 to 36 s each on 16 vCPUs.", "r²SCAN relaxation (8 atoms, 392 k-points, 6 steps): 34 s on 4 vCPUs (Intel Xeon).", "r²SCAN relaxation (8 atoms, 891 k-points, 6 steps): 10 s on 16 vCPUs (AMD EPYC).", "r²SCAN single point with band energies (8 atoms, 392 k-points, bands at 152 k-points): 60 s on 4 vCPUs (Intel Xeon).", "r²SCAN single point with density of states (8 atoms, 150 k-points, 1,200-point k-mesh for the density of states): 27 s on 4 vCPUs (Intel Xeon).", "r²SCAN+SOC single point with density of states (8 atoms, 150 k-points, 1,200-point k-mesh for the density of states): 13 s on 16 vCPUs (AMD EPYC).", "Together these used 39 vCPU-minutes."]}}